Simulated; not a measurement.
{"formula": "Ge2SiAs3", "space_group": "C2/m", "property": "orbital make-up of the electronic states", "method": {"name": "r²SCAN+rVV10, with Löwdin's projections of the states", "program": "our DFT code", "known_error": "In our tests on 61 crystals, our DFT code and VASP agreed within 0.05 eV on a centre and 1 point on a share nine times in ten, but another choice of orbitals often changes a share by 10 to 60% of itself, and typically moves a centre by 0.1 eV, or by 0.3 for an early metal's d and 0.7 for a metal's p."}, "notes": ["Our DFT code projects the states on free atoms' orbitals, made orthogonal by Löwdin's method, and our own script averages over energy, so counts and shares are approximate.", "A shell's centre is the mean energy of the middle 80% of its filled states, over all its element's atoms, and its marks are the means around their 10% and 90% points. Its count includes its share of the bonds, so a formally empty shell has one too.", "Energies are from the valence-band top, and states are counted down to −17 eV. A shell may have gaps between its marks, so its centre is a mean and needn't be a level. Weight in a distant band can pull a mark far out, and the centre too.", "The shares of the highest filled and the lowest empty state are means over any states that are degenerate with them. Those within 0.3 eV can differ, since a flatter band nearby can outweigh that state.", "The rest of the states lies in shells that aren't named, such as most elements' outer s, or in no orbital, as between the atoms."], "caution": "The crystal's structure or ground state is in some doubt; see the notes after the results.", "structure": {"cell": {"a": 16.115, "b": 3.741, "c": 9.607, "beta": 104.11}, "sites": [["Ge", "4i", 0.0685, 0, 0.0895], ["Ge", "4i", 0.2598, 0, 0.7049], ["Si", "4i", 0.371, 0, 0.5799], ["As", "4i", 0.0385, 0, 0.3313], ["As", "4i", 0.3406, 0, 0.3256], ["As", "4i", 0.3428, 0, 0.9547]], "relaxed_in": "r²SCAN+rVV10", "starting_structure": "a calculated one, made by putting other elements into a structure from the Materials Project or the Crystallography Open Database and relaxing it with the learned potential PET-OMat"}, "values": {"filled_shells": {"Ge 4s": {"electrons_per_atom": 1.3, "centre_eV": -9.35, "lower_mark_eV": -13.2, "upper_mark_eV": -5.1}, "Ge 4p": {"electrons_per_atom": 2.5, "centre_eV": null, "lower_mark_eV": null, "upper_mark_eV": -1.6}, "Si 3p": {"electrons_per_atom": 2.5, "centre_eV": null, "lower_mark_eV": null, "upper_mark_eV": -1.7}, "As 4s": {"electrons_per_atom": 1.7, "centre_eV": -10.68, "lower_mark_eV": -13.2, "upper_mark_eV": -4.0}, "As 4p": {"electrons_per_atom": 3.4, "centre_eV": -3.32, "lower_mark_eV": -7.7, "upper_mark_eV": -1.3}}, "shares_within_0.3_eV_of_the_valence_band_top_percent": {"As 4p": 58, "Ge 4p": 21, "As 4s": 9, "Si 3p": 6, "Ge 4s": 3, "the rest": 3}, "shares_within_0.3_eV_of_the_conduction_band_bottom_percent": {"As 4p": 39, "Ge 4s": 30, "Ge 4p": 11, "Si 3p": 7, "As 4s": 5, "the rest": 8}, "shares_of_the_highest_filled_state_percent": {"As 4p": 60, "Ge 4p": 20, "As 4s": 8, "Si 3p": 5, "Ge 4s": 3, "the rest": 4}, "shares_of_the_lowest_empty_state_percent": {"As 4p": 37, "Ge 4s": 32, "Si 3p": 9, "Ge 4p": 9, "As 4s": 5, "the rest": 8}}, "ground_state": {"method": "r²SCAN+rVV10", "program": "our DFT code", "energy_above_hull_meV_per_atom": 4, "magnetic_order": "none"}, "notes_on_the_results": {"notes": ["Part of Ge 4p lies far down, among the s bands, which pull its lower mark down to −11.4 eV, and can pull its centre too, which comes out at −4.45 eV, so neither is given as a value.", "Part of Si 3p lies far down, among the s bands, which pull its lower mark down to −11.6 eV, and can pull its centre too, which comes out at −4.78 eV, so neither is given as a value.", "The remaining notes are on the crystal's structure and ground state.", "At its size, the gap in r²SCAN+rVV10 is typically 20 to 40% too narrow, by our tests, and can be under half the real one."]}, "run_times": {"this_property": ["Our DFT code, r²SCAN+rVV10 single point with density of states (12 atoms, 256 k-points, 1,350-point k-mesh for the density of states): 55 s on 16 vCPUs (AMD EPYC)."]}}